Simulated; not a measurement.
{"formula": "BaCrP2O7", "space_group": "P-1", "property": "band gap and magnetic moments under pressure", "method": {"name": "r²SCAN+U (U = 1 eV on Cr), from cells of slightly less and more volume with the shape and atoms relaxed, at 0 K", "program": "dft", "known_error": "In our tests of r²SCAN on nine mostly stiff crystals without moments, the gap's dE/d ln V was on average 1.0 eV from the measured one and its dE/dP 7 meV per GPa, though a soft crystal's error per GPa can be many times that, and those tests say nothing of a magnet's slopes."}, "notes": ["The remaining notes are on the crystal's structure and ground state.", "In our tests on oxides, the gap in r²SCAN with a U missed measured ones by 0.5 eV on average, and was about as often too wide as too narrow.", "r²SCAN+U can choose the wrong magnetic order, or give one to a crystal that really has none."], "caution": "Some of these results are doubtful; see the notes after them.", "structure": {"cell": {"a": 5.367, "b": 7.342, "c": 7.6, "alpha": 76.58, "beta": 90.27, "gamma": 86.12}, "sites": [["Ba", "2i", 0.2225, 0.229, 0.4274], ["Cr", "2i", 0.205, 0.3509, 0.8999], ["P", "2i", 0.2763, 0.8231, 0.9021], ["P", "2i", 0.2866, 0.7352, 0.2896], ["O", "2i", 0.0644, 0.6118, 0.3006], ["O", "2i", 0.0682, 0.6868, 0.907], ["O", "2i", 0.2346, -0.0002, 0.759], ["O", "2i", 0.2644, 0.8818, 0.0956], ["O", "2i", 0.2749, 0.8469, 0.4332], ["O", "2i", 0.4673, 0.2806, 0.1014], ["O", "2i", 0.4664, 0.3831, 0.7032]], "relaxed_in": "r²SCAN+U (U = 1 eV on Cr)", "starting_structure": "a measured one from the Crystallography Open Database"}, "values": {"gap_slope_with_pressure_meV_per_GPa": null, "gap_slope_with_log_volume_eV": null, "least_direct_gap_slope_with_log_volume_eV": -0.92, "log_moment_slope_with_log_volume": 0.0, "hydrostatic_bulk_modulus_GPa": 50.3}, "ground_state": {"method": "r²SCAN+U", "program": "dft", "energy_above_hull_meV_per_atom": 1, "band_gap_eV": 2.84, "magnetic_order": "antiferromagnetic"}, "notes_on_the_results": {"notes": ["With 2% less and more volume (steps of 0.02 in ln V), and the shape and atoms relaxed, in the same magnetic order, the pressure changes by +1.06 and −0.95 GPa, which is a bulk modulus of 50.3 GPa. Each 1% of volume changes a by 0.09%, b by 0.76% and c by 0.20%, and the angles too.", "The r²SCAN+U gap changes by +20 meV when squeezed and by −12 meV when stretched. Those make no single slope. The squeezed side alone gives a dE/d ln V of −1.02 eV and the stretched side −0.61, and neither counts as a result.", "The least direct gap changes by +21 meV when squeezed and by −15 meV when stretched, so its dE/d ln V is −0.92 eV and its dE/dP is 18.2 meV per GPa.", "The integral of the spin density's size, which is 0.37 μB per atom, changes by 0.00% when squeezed and by 0.00% when stretched, so d ln m/d ln V is 0.00.", "A slope of under 1 eV in the volume is within the method's error, so even its sign is unsure."]}, "run_times": {"this_property": ["r²SCAN+U relaxation in a fixed cell, 11 runs (44 atoms, 75 k-points, spin-polarised): from 91 s (5 steps) to 2.9 min (7 steps) on 16 vCPUs (AMD EPYC), summing to 23 min.", "r²SCAN+U single point with band energies, 3 runs (44 atoms, 75 k-points, spin-polarised): from 49 s (bands at 38 k-points) to 81 s (bands at 51 k-points) on 16 vCPUs (AMD EPYC), summing to 3.4 min.", "Together these used 7.1 vCPU-hours."]}}